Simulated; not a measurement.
{"formula": "Sc3Hf2", "space_group": "C2/c", "property": "relaxed structure and formation energy", "method": {"name": "r²SCAN", "program": "dft", "known_error": "On alloys and other crystals with few anions or none in our tests, it missed measured formation enthalpies by 0.05 eV per atom and volumes by 1.5% on average. Its competing phases and elements may have used any of our builds. Put on one zero, their energies agreed within 0.13 meV per atom in nine of ten, but about one magnetic run in fifty ended in another state."}, "notes": ["A learned potential took the relaxation's first steps, and DFT finished it. No distortion of lower symmetry was looked for, except any that an order of spins or orbitals brings, so the crystal may be unstable against one.", "The values with spin–orbit coupling rest on a further run, with no atom moved and the spins started along c. All the others leave it out.", "The hull is built from a list of measured and predicted phases of these elements, in the same method. Most of those were relaxed by a learned potential and then loosely by DFT, which in a few left the potential's cell as it was.", "In our tests the cohesive energies of 22 transition metals missed by 0.4 eV per atom on average, and a compound carries its elements' errors in proportion.", "The states at the Fermi level are averaged over about 0.1 eV.", "A label such as Sc1 counts that element's sites, in the structure's order.", "The formation energy is relative to hcp Sc (ferromagnetic in r²SCAN, unlike the real metal; the moments lower that metal by about 40 meV per Sc atom) and hcp Hf.", "Our list of phases has no other structure of this formula, so none was compared."], "caution": "Some of these results are doubtful; see the notes after them.", "values": {"formation_energy_eV_per_atom": 0.038, "energy_above_hull_meV_per_atom": 41, "cohesive_energy_eV_per_atom": 4.92, "band_gap_eV": 0.0, "states_at_fermi_level_per_eV_per_atom": 1.34, "unenhanced_sommerfeld_coefficient_mJ_per_K2_per_mol_of_atoms": 3.15, "density_g_per_cm3": 6.97, "volume_Å3_per_atom": 23.44, "magnetic_order": "ferromagnetic", "kind_of_order_is_decided_in_this_method": false, "net_moment_μB_per_formula_unit": 0.54, "formation_energy_with_spin_orbit_eV_per_atom": 0.035, "band_gap_with_spin_orbit_eV": 0.0, "dimensions_of_bonding": 3, "is_polar": false, "nearest_neighbours_Å": {"Sc–Hf": 3.11, "Sc–Sc": 3.13}, "neighbours": {"Sc1": "6 Sc (2 at 3.13, 2 at 3.19 and 2 at 3.25 Å) and 6 Hf (2 at 3.18 and 4 at 3.27 Å) [anticuboctahedron]", "Sc2": "6 Hf at 3.11 to 3.28 Å and 6 Sc at 3.13 to 3.28 Å [anticuboctahedron]", "Hf": "9 Sc at 3.11 to 3.28 Å and 3 Hf (1 at 3.16, 1 at 3.17 and 1 at 3.22 Å) [anticuboctahedron]"}, "lowest_mixture_of_other_formulas": [{"formula": "Sc", "share_of_atoms": 0.52}, {"formula": "ScHf5", "space_group": "P-62m", "share_of_atoms": 0.48, "formation_energy_eV_per_atom": -0.006, "structure_is_from": "the Materials Project"}], "energy_above_that_mixture_meV_per_atom": 41}, "structure": {"cell": {"a": 10.625, "b": 5.68, "c": 8.279, "beta": 110.26}, "sites": [["Sc", "4e", 0, 0.1656, 0.25], ["Sc", "8f", 0.1966, 0.1658, 0.6503], ["Hf", "8f", 0.0991, 0.3342, 0.948]], "relaxed_in": "r²SCAN", "before_relaxation": {"source": "a calculated one from the Alexandria database", "space_group": "C2/c", "cell": {"a": 10.621, "b": 5.665, "c": 8.257, "beta": 110.36}, "sites": [["Sc", "4e", 0, 0.166, 0.25], ["Sc", "8f", 0.1971, 0.1653, 0.6502], ["Hf", "8f", 0.099, 0.3336, 0.9478]]}}, "notes_on_the_results": {"notes": ["The relaxed crystal is itself among the listed phases, one from Alexandria.", "The magnetic order is undecided, since the lowest states are too close to rank with confidence. DFT often gives a metal weak moments that the real one lacks, so this one's may not be real.", "Its states at the Fermi level have no value with spin–orbit coupling, since the ground state and the further runs with it and without it don't all have the same net moment, which may or may not be the coupling's doing.", "The moments vanish in a run with spin–orbit coupling, so the magnetic order that is given may exist only without it."]}, "run_times": {"relaxation_and_ground_state": ["The learned potential PET-MAD, first guess at the structure, which DFT may not use (10 atoms): 14 s on 4 vCPUs (Intel Xeon).", "r²SCAN single point, 2 runs (10 atoms): 20 s (144 k-points, light settings) and 41 s (48 k-points, spin-polarised) on 4 vCPUs (Intel Xeon).", "r²SCAN single point, 10 runs (10 atoms): from 11 s to 48 s (both of those: 144 k-points, spin-polarised, light settings) on 16 vCPUs, summing to 4.2 min.", "r²SCAN relaxation (10 atoms, 192 k-points, spin-polarised, 5 steps): 39 s on 16 vCPUs (AMD EPYC).", "r²SCAN single point with band energies (10 atoms, 400 k-points, bands at 297 k-points, spin-polarised): 52 s on 16 vCPUs (AMD EPYC).", "r²SCAN single point with density of states (10 atoms, 90 k-points, 720-point k-mesh for the density of states, spin-polarised): 31 s on 16 vCPUs (Intel Xeon).", "r²SCAN+SOC single point with density of states (10 atoms, 90 k-points, 720-point k-mesh for the density of states): 2.9 min on 16 vCPUs (AMD EPYC).", "Together these used 2.5 vCPU-hours."]}}